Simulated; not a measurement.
{"formula": "NaLiHSiB3O8", "space_group": "P2_1/c", "property": "relaxed structure and ground state", "method": {"name": "SCAN", "program": "VASP 6.6.1", "in_general": "The crystal is relaxed with density functional theory in VASP, a plane-wave PAW code, using SCAN, a meta-GGA functional, with spin. DFT starts from a learned potential's guess (PET-MAD or PET-OMat) where that lies near the starting structure, and from the starting structure too where the guess goes far. A few collinear magnetic orders are tried wherever a moment survives, and the relaxation keeps the starting symmetry unless such an order lowers it. All this is at 0 K, for perfectly ordered crystals, without zero-point energy, spin–orbit coupling, a Hubbard U or long-range dispersion forces. VASP gives the energies, forces and stresses, and our own optimiser moves the atoms and the cell, with the stress corrected for the finite cutoff."}, "values": {"volume_Å3_per_atom": 9.75, "density_g_per_cm3": 2.49, "formation_energy_eV_per_atom": -2.539, "band_gap_eV": 5.99, "least_direct_gap_eV": 5.99, "magnetic_order": "none"}, "structure": {"cell": {"a": 6.721, "b": 13.769, "c": 7.642, "beta": 124.17}, "sites": [["Na", "4e", 0.0287, 0.0084, 0.2445], ["Li", "4e", 0.4575, 0.1985, 0.1307], ["H", "4e", 0.3077, 0.6147, 0.0489], ["Si", "4e", 0.045, 0.7474, 0.7067], ["B", "4e", 0.2311, 0.1512, 0.6854], ["B", "4e", 0.3199, 0.6497, 0.5815], ["B", "4e", 0.4624, 0.0052, 0.7138], ["O", "4e", 0.0258, 0.1531, 0.7083], ["O", "4e", 0.1253, 0.6579, 0.358], ["O", "4e", 0.1854, 0.2226, 0.5234], ["O", "4e", 0.2462, 0.0512, 0.6183], ["O", "4e", 0.2769, 0.7156, 0.7079], ["O", "4e", 0.3195, 0.546, 0.6441], ["O", "4e", 0.4516, 0.1726, 0.8845], ["O", "4e", 0.4657, 0.5913, 0.1618]], "relaxed_in": "SCAN", "starting_structure": "a measured one from the Crystallography Open Database", "before_relaxation": {"space_group": "P2_1/c", "cell": {"a": 6.762, "b": 13.802, "c": 7.688, "beta": 124.09}, "sites": [["Na", "4e", 0.0267, 0.0094, 0.2456], ["Li", "4e", 0.462, 0.1995, 0.1383], ["H", "4e", 0.301, 0.6007, 0.064], ["Si", "4e", 0.0378, 0.7461, 0.7048], ["B", "4e", 0.2096, 0.1602, 0.6623], ["B", "4e", 0.308, 0.6507, 0.584], ["B", "4e", 0.471, 0.0022, 0.714], ["O", "4e", 0.0267, 0.1517, 0.7127], ["O", "4e", 0.115, 0.6584, 0.3491], ["O", "4e", 0.1843, 0.2241, 0.5105], ["O", "4e", 0.2543, 0.0506, 0.6239], ["O", "4e", 0.2673, 0.7182, 0.7102], ["O", "4e", 0.3154, 0.544, 0.648], ["O", "4e", 0.4511, 0.1725, 0.8802], ["O", "4e", 0.4701, 0.5949, 0.1638]]}}, "measured": ["Measured at 298 K: a = 6.762 Å, b = 13.802 Å, c = 7.688 Å and β = 124.09° (Whitfield et al., Acta Crystallographica B, 2007; COD 2102838). The relaxed volume is 1.5% smaller. In the measured cell, the relaxed fractional coordinates put every atom within 0.25 Å of its measured place."], "notes_on_the_results": {"notes": ["Relaxed NaLiHSiB₃O₈: space group P2_1/c, 60 atoms in the primitive cell, 9.75 Å³ per atom, 2.49 g/cm³", "Neighbours: Na has 6 O at 2.24 to 2.71 Å [2 more O at 3.19 to 3.26 Å]. Li has 4 O at 1.87 to 2.01 Å [LiO₄, with angles of 102 to 122°; 1 more O at 2.65 Å]. H has 1 O at 0.97 Å, and faces 1 O at 2.05 Å (O–H···O 174°). Si has 4 O (2 at 1.61, 1 at 1.62 and 1 at 1.64 Å) [SiO₄ tetrahedron, angles 106 to 114°]. B1 and B2 have 4 O at 1.44 to 1.51 Å. B3 has 3 O (2 at 1.36 and 1 at 1.39 Å). O1 and O2 have 1 B at 1.46 to 1.49 Å, 1 Si at 1.62 to 1.64 Å (B–O–Si 124 to 128°) and 1 Na at 2.24 to 2.31 Å. O3 and O5 have 1 B at 1.47 Å, 1 Si at 1.61 Å (B–O–Si 135°) and 1 Li at 1.87 to 1.91 Å. O4 and O6 have 2 B at 1.36 to 1.51 Å (117 to 120° apart) and 2 Na at 2.44 to 2.71 Å. O7 has 2 B at 1.44 Å (120° apart) and 1 Li at 1.89 Å. O8 has 1 H at 0.97 Å, 1 B at 1.39 Å and 1 Li at 2.01 Å. The shortest Li–Si distance is 2.93 Å, Na–B 2.99 Å, Na–Si 3.45 Å, Na–Na 3.54 Å and Si–Si 3.82 Å.", "DFT ends in this structure both from the starting structure and from a learned potential's guess.", "Formation energy: −2.539 eV per atom, from bcc Na (space group Im-3m), bcc Li (space group Im-3m), H₂ molecules, Si (space group Fd-3m), α-rhombohedral B (space group R-3m) and O₂ molecules.", "Magnetism: no moments survive from a start with parallel spins.", "Band gap (SCAN): 5.99 eV, direct, at Γ."]}, "run_times": {"this_calculation": ["The learned potential PET-MAD, first guess at the structure, which DFT may not use (60 atoms): 22 s on 4 vCPUs (AMD EPYC).", "VASP, SCAN single point, 3 runs (60 atoms): from 8.7 min (8 k-points, spin-polarised, light settings) to 17 min (40 k-points) on 16 vCPUs (AMD EPYC), summing to 35 min.", "The learned potential PET-OMat, finite-difference Hessian to precondition DFT's relaxation, 2 runs (60 atoms): 24 to 26 s each on 4 vCPUs (AMD EPYC).", "VASP, SCAN relaxation, 2 runs (60 atoms): 24 min (8 k-points, 6 steps) and 45 min (6 k-points, 11 steps) on 16 vCPUs (AMD EPYC).", "VASP, SCAN single point with band energies, unfinished (60 atoms, 18 k-points): 2.3 h on 16 vCPUs (AMD EPYC).", "VASP, SCAN single point with band energies (60 atoms, 40 k-points, bands at 79 k-points): 2.9 h on 16 vCPUs (AMD EPYC).", "Together these used 111 vCPU-hours."]}}